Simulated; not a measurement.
{"formula": "Ba2YSbO6", "space_group": "Fm-3m", "property": "electronic permittivity and Born charges", "method": {"name": "HSE06 perturbation theory, with the ions held, on the structure from r²SCAN", "program": "dft", "known_error": "In our tests of HSE06 on 19 crystals without moments, the electronic permittivity was typically 2% from the measured one, and at worst 35% too low."}, "notes": ["The indices and the reflectance, at normal incidence, hold well below the gap and above the vibrations, and the polarisability is by Clausius and Mossotti's relation.", "Tensors have x along a and y in the plane of a and b, and a Born tensor is that of the atom at its site's listed position, with a row for each direction of the field.", "The structure's stability wasn't tested in HSE06.", "The values leave out spin–orbit coupling.", "The remaining notes are on the crystal's structure and ground state.", "The gap in r²SCAN is typically 20 to 30% too narrow, by our tests."], "structure": {"cell": {"a": 8.434}, "sites": [["Ba", "8c", 0.25, 0.25, 0.25], ["Y", "4a", 0, 0, 0], ["Sb", "4b", 0.5, 0.5, 0.5], ["O", "24e", 0.2639, 0, 0]], "relaxed_in": "r²SCAN", "starting_structure": "a calculated one from the Materials Project"}, "values": {"electronic_permittivity": 3.8, "refractive_index": 1.95, "principal_refractive_indices": [1.949, 1.949, 1.949], "birefringence": 0.0, "reflectance_below_the_gap": 0.104, "electronic_polarisability_Å3_per_formula_unit": 17.3, "electronic_permittivity_tensor": [[3.8, 0, 0], [0, 3.8, 0], [0, 0, 3.8]], "born_charges_e": [{"site": "Ba", "mean": 2.73}, {"site": "Y", "mean": 4.18}, {"site": "Sb", "mean": 4.92}, {"site": "O", "mean": -2.43, "tensor": [[-3.35, 0, 0], [0, -1.97, 0], [0, 0, -1.97]]}]}, "ground_state": {"method": "r²SCAN", "program": "dft", "energy_above_hull_meV_per_atom": 0, "magnetic_order": "none"}, "run_times": {"this_property": ["HSE06 single point (10 atoms, 16 k-points): 9 s on 16 vCPUs (AMD EPYC).", "HSE06 DFPT permittivity and Born charges with their ground state (10 atoms, 16 k-points, 32-point k-mesh for the field's response in a reduced basis, 2×2×2 k-mesh for the exact exchange in that response): 5.2 min on 16 vCPUs (AMD EPYC).", "Together these used 85 vCPU-minutes."]}}